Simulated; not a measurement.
{"formula": "AgCd2AlO4", "space_group": "I-42m", "property": "spin–orbit splittings at the band edges", "method": {"name": "r²SCAN with spin–orbit coupling", "program": "dft", "known_error": "In our tests on 11 semiconductors with no atom heavier than tellurium, r²SCAN's split-off energies were typically 5% under the measured ones (in Carrier and Wei, arXiv:cond-mat/0403409), while its gaps are usually too narrow, and its spin splittings have had only one test against measurement (Sakano et al., arXiv:1205.3005)."}, "notes": ["The bands, and so the gap, were made self-consistent with spin–orbit coupling, with no atom moved.", "Coordinates of k are in the reciprocal axes of the conventional cell.", "The remaining notes are on the crystal's structure and ground state.", "r²SCAN puts Cu's and Ag's filled d levels too high, so such a compound's gap is typically 0.8 to 1.5 eV too narrow, and can close."], "values": {"r²SCAN_gap_without_the_coupling_eV": 0.28, "r²SCAN_gap_with_the_coupling_eV": 0.25, "valence_top_at": "near k = (0.57, 0, 0.01)", "conduction_bottom_at": "Γ", "valence_spin_splitting_meV": 15, "conduction_spin_splitting_meV": 0, "conduction_spin_splitting_coefficient_α_eV_Å": "under 0.05"}, "structure": {"cell": {"a": 5.115, "c": 8.757}, "sites": [["Ag", "2a", 0, 0, 0], ["Cd", "4d", 0, 0.5, 0.25], ["Al", "2b", 0, 0, 0.5], ["O", "8i", 0.2011, 0.2011, 0.3854]], "relaxed_in": "r²SCAN", "starting_structure": "a calculated one from the Alexandria database"}, "ground_state": {"method": "r²SCAN", "program": "dft", "energy_above_hull_meV_per_atom": 93, "magnetic_order": "none"}, "notes_on_the_results": {"notes": ["Without the coupling, neither edge is a threefold level that lies clear of the other bands, so no split-off energy is given.", "Spins at the valence edge: the band's two branches lie 15 meV apart. The edge is a valley away from the k-points at which time reversal makes them meet, so it has no Rashba coefficient. Of such points the band comes nearest to the edge at the zone-boundary point k = (0.5, 0, 0.5), 42 meV lower, near which its branches part by 2αk, with α of 0.08 eV Å across [1 0 3] and next to nothing along it.", "Spins at the conduction edge: the band's two branches lie within 1 meV of each other. Near Γ they have no splitting that is linear in k, or one with a coefficient under 0.05 eV Å."]}, "run_times": {"this_property": ["r²SCAN+SOC single point with band energies (8 atoms, 128 k-points, with a search for the band edges): 60 s on 16 vCPUs (AMD EPYC)."]}}